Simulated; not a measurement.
{"series": "Responses to fields and strains: Hf0.5Zr0.5O2, in a cell of 32 formula units, as a (111) film", "what_changes": "the strain", "about": "These values are gathered from the members' own records, and the series may have further members that aren't given here. A pair of members is compared in the methods that have both. The methods disagree on it if two put it in opposite orders, each by more than any stated margin, and it's otherwise too close to tell if one is within that margin. Signs are counted likewise. A percentage is null where the mean size is within the margin. Agreement between methods doesn't show that they're right.", "quantities": [{"quantity": "the polar phase's static permittivity normal to the film", "methods_and_checks": ["DFT, for one domain at 0 K, from structures that the learned potential PET-MAD proposed. Each functional has its own relaxations. Against measurements, the static permittivity of stress-free cells in r²SCAN+rVV10 had errors of −31 to +145% (8 values) in HfO2 and its alloys and −11 to +27% (6 values) in ZrO2 and its alloys."], "members": [{"member": "-3%", "r²SCAN+rVV10": 23.4, "r²SCAN": 24.1, "PBEsol": 24.7, "LDA": 23.1}, {"member": "-2%", "r²SCAN+rVV10": 23.0, "r²SCAN": 23.8, "PBEsol": 24.4, "LDA": 22.9}, {"member": "-1%", "r²SCAN+rVV10": 22.9, "r²SCAN": 23.7, "PBEsol": 24.3, "LDA": 22.8}, {"member": "0%", "r²SCAN+rVV10": 23.0, "r²SCAN": 23.7, "PBEsol": 24.3, "LDA": 22.8}, {"member": "1%", "r²SCAN+rVV10": 23.2, "r²SCAN": 24.0, "PBEsol": 24.6, "LDA": 23.1}, {"member": "2%", "r²SCAN+rVV10": 23.8, "r²SCAN": 24.7, "PBEsol": 25.2, "LDA": 23.6}, {"member": "3%", "r²SCAN+rVV10": 25.6, "r²SCAN": 27.1, "PBEsol": 27.2, "LDA": 25.2}], "agreement": {"margin": 0.3, "all methods": {"on_each_member's_sign": {"agree": 7, "disagree": 0}, "on_each_pair's_order": {"agree": 11, "disagree": 0, "too_close_to_tell": 10}}, "r²SCAN against r²SCAN+rVV10": {"on_each_member's_sign": {"agree": 7, "disagree": 0}, "on_each_pair's_order": {"agree": 13, "disagree": 0, "too_close_to_tell": 8}, "mean_difference": 0.886, "mean_absolute_difference_as_percent_of_the_mean_size": 3.8, "mean_absolute_difference_in_changes_between_members_as_percent_of_their_mean_size": 27.7}, "PBEsol against r²SCAN+rVV10": {"on_each_member's_sign": {"agree": 7, "disagree": 0}, "on_each_pair's_order": {"agree": 13, "disagree": 0, "too_close_to_tell": 8}, "mean_difference": 1.4, "mean_absolute_difference_as_percent_of_the_mean_size": 5.9, "mean_absolute_difference_in_changes_between_members_as_percent_of_their_mean_size": 10.9}, "LDA against r²SCAN+rVV10": {"on_each_member's_sign": {"agree": 7, "disagree": 0}, "on_each_pair's_order": {"agree": 11, "disagree": 0, "too_close_to_tell": 10}, "mean_difference": -0.2, "mean_absolute_difference_as_percent_of_the_mean_size": 0.8, "mean_absolute_difference_in_changes_between_members_as_percent_of_their_mean_size": 13.9}}}, {"quantity": "the polar phase's e33, in C/m²", "methods_and_checks": ["DFT, for one domain at 0 K, from structures that the learned potential PET-MAD proposed. Each functional has its own relaxations. Signs are for an axis along the polarisation, as counted from the fluorite structure. This quantity wasn't checked against measurements in HfO2 or ZrO2."], "members": [{"member": "-3%", "r²SCAN+rVV10": -2.35, "r²SCAN": -2.08, "PBEsol": -2.24, "LDA": -2.56}, {"member": "-2%", "r²SCAN+rVV10": -1.94, "r²SCAN": -1.72, "PBEsol": -1.85, "LDA": -2.11}, {"member": "-1%", "r²SCAN+rVV10": -1.68, "r²SCAN": -1.5, "PBEsol": -1.6, "LDA": -1.81}, {"member": "0%", "r²SCAN+rVV10": -1.51, "r²SCAN": -1.37, "PBEsol": -1.44, "LDA": -1.61}, {"member": "1%", "r²SCAN+rVV10": -1.44, "r²SCAN": -1.34, "PBEsol": -1.37, "LDA": -1.49}, {"member": "2%", "r²SCAN+rVV10": -1.49, "r²SCAN": -1.49, "PBEsol": -1.42, "LDA": -1.47}, {"member": "3%", "r²SCAN+rVV10": -1.85, "r²SCAN": -2.17, "PBEsol": -1.8, "LDA": -1.65}], "agreement": {"margin": 0.015, "all methods": {"on_each_member's_sign": {"agree": 7, "disagree": 0}, "on_each_pair's_order": {"agree": 15, "disagree": 5, "too_close_to_tell": 1}}, "r²SCAN against r²SCAN+rVV10": {"on_each_member's_sign": {"agree": 7, "disagree": 0}, "on_each_pair's_order": {"agree": 17, "disagree": 3, "too_close_to_tell": 1}, "mean_difference": 0.0843, "mean_absolute_difference_as_percent_of_the_mean_size": 10.0, "mean_absolute_difference_in_changes_between_members_as_percent_of_their_mean_size": 57.7}, "PBEsol against r²SCAN+rVV10": {"on_each_member's_sign": {"agree": 7, "disagree": 0}, "on_each_pair's_order": {"agree": 21, "disagree": 0}, "mean_difference": 0.0771, "mean_absolute_difference_as_percent_of_the_mean_size": 4.4, "mean_absolute_difference_in_changes_between_members_as_percent_of_their_mean_size": 5.8}, "LDA against r²SCAN+rVV10": {"on_each_member's_sign": {"agree": 7, "disagree": 0}, "on_each_pair's_order": {"agree": 19, "disagree": 2}, "mean_difference": -0.0629, "mean_absolute_difference_as_percent_of_the_mean_size": 7.2, "mean_absolute_difference_in_changes_between_members_as_percent_of_their_mean_size": 42.6}}}, {"quantity": "the polar phase's d33 with its plane clamped, in pm/V", "methods_and_checks": ["DFT, for one domain at 0 K, from structures that the learned potential PET-MAD proposed. Each functional has its own relaxations. Signs are for an axis along the polarisation, as counted from the fluorite structure. This quantity wasn't checked against measurements in HfO2 or ZrO2."], "members": [{"member": "-3%", "r²SCAN+rVV10": -3.88, "r²SCAN": -4.24, "PBEsol": -3.89, "LDA": -3.5}, {"member": "-2%", "r²SCAN+rVV10": -3.1, "r²SCAN": -3.34, "PBEsol": -3.06, "LDA": -2.74}, {"member": "-1%", "r²SCAN+rVV10": -2.58, "r²SCAN": -2.79, "PBEsol": -2.5, "LDA": -2.21}, {"member": "0%", "r²SCAN+rVV10": -2.18, "r²SCAN": -2.38, "PBEsol": -2.06, "LDA": -1.77}, {"member": "1%", "r²SCAN+rVV10": -1.79, "r²SCAN": -2.01, "PBEsol": -1.64, "LDA": -1.33}, {"member": "2%", "r²SCAN+rVV10": -1.32, "r²SCAN": -1.55, "PBEsol": -1.1, "LDA": -0.76}, {"member": "3%", "r²SCAN+rVV10": -0.36, "r²SCAN": -0.43, "PBEsol": 0.02, "LDA": 0.31}], "agreement": {"margin": 0.05, "all methods": {"on_each_member's_sign": {"agree": 6, "disagree": 1}, "on_each_pair's_order": {"agree": 21, "disagree": 0}}, "r²SCAN against r²SCAN+rVV10": {"on_each_member's_sign": {"agree": 7, "disagree": 0}, "on_each_pair's_order": {"agree": 21, "disagree": 0}, "mean_difference": -0.219, "mean_absolute_difference_as_percent_of_the_mean_size": 10.1, "mean_absolute_difference_in_changes_between_members_as_percent_of_their_mean_size": 6.5}, "PBEsol against r²SCAN+rVV10": {"on_each_member's_sign": {"agree": 6, "disagree": 0, "too_close_to_tell": 1}, "on_each_pair's_order": {"agree": 21, "disagree": 0}, "mean_difference": 0.14, "mean_absolute_difference_as_percent_of_the_mean_size": 6.6, "mean_absolute_difference_in_changes_between_members_as_percent_of_their_mean_size": 10.7}, "LDA against r²SCAN+rVV10": {"on_each_member's_sign": {"agree": 6, "disagree": 1}, "on_each_pair's_order": {"agree": 21, "disagree": 0}, "mean_difference": 0.459, "mean_absolute_difference_as_percent_of_the_mean_size": 21.1, "mean_absolute_difference_in_changes_between_members_as_percent_of_their_mean_size": 9.3}}}, {"quantity": "the tetragonal phase's static permittivity normal to the film, with its fourfold axis at about 55° to the film's normal", "methods_and_checks": ["DFT, for one domain at 0 K, from structures that the learned potential PET-MAD proposed. Each functional has its own relaxations. Against measurements, the static permittivity of stress-free cells in r²SCAN+rVV10 had errors of −31 to +145% (8 values) in HfO2 and its alloys and −11 to +27% (6 values) in ZrO2 and its alloys."], "members": [{"member": "-3%", "note": "In every method the tetragonal cell has distorted with the cell's own period, and only 0% of the Hf and Zr that could have eight bonds keep them. That can halve its permittivity.", "r²SCAN+rVV10": 13.4, "r²SCAN": 12.6, "PBEsol": 13.2, "LDA": 15.2}, {"member": "-2%", "note": "In every method the tetragonal cell has distorted with the cell's own period, and only 0% of the Hf and Zr that could have eight bonds keep them. That can halve its permittivity.", "r²SCAN+rVV10": 19.4, "r²SCAN": 19.0, "PBEsol": 19.4, "LDA": 20.4}, {"member": "-1%", "r²SCAN+rVV10": 104.0, "r²SCAN": 200.3, "PBEsol": 106.9, "LDA": 59.5}, {"member": "0%", "r²SCAN+rVV10": 66.4, "r²SCAN": 85.7, "PBEsol": 68.5, "LDA": 48.3}, {"member": "1%", "r²SCAN+rVV10": 45.0, "r²SCAN": 49.9, "PBEsol": 47.2, "LDA": 39.2}], "agreement": {"margin": 0.6, "all methods": {"on_each_member's_sign": {"agree": 5, "disagree": 0}, "on_each_pair's_order": {"agree": 10, "disagree": 0}}, "r²SCAN against r²SCAN+rVV10": {"on_each_member's_sign": {"agree": 5, "disagree": 0}, "on_each_pair's_order": {"agree": 10, "disagree": 0}, "mean_difference": 23.9, "mean_absolute_difference_as_percent_of_the_mean_size": 49.0, "mean_absolute_difference_in_changes_between_members_as_percent_of_their_mean_size": 93.7}, "PBEsol against r²SCAN+rVV10": {"on_each_member's_sign": {"agree": 5, "disagree": 0}, "on_each_pair's_order": {"agree": 10, "disagree": 0}, "mean_difference": 1.4, "mean_absolute_difference_as_percent_of_the_mean_size": 3.0, "mean_absolute_difference_in_changes_between_members_as_percent_of_their_mean_size": 3.7}, "LDA against r²SCAN+rVV10": {"on_each_member's_sign": {"agree": 5, "disagree": 0}, "on_each_pair's_order": {"agree": 10, "disagree": 0}, "mean_difference": -13.1, "mean_absolute_difference_as_percent_of_the_mean_size": 28.7, "mean_absolute_difference_in_changes_between_members_as_percent_of_their_mean_size": 48.9}}}, {"quantity": "the monoclinic phase's static permittivity normal to the film, with its long axis (when stress-free) at about 55° to the film's normal, its twofold axis at about 55° to the film's normal and the normal within its acute angle", "methods_and_checks": ["DFT, for one domain at 0 K, from structures that the learned potential PET-MAD proposed. Each functional has its own relaxations. Against measurements, the static permittivity of stress-free cells in r²SCAN+rVV10 had errors of −31 to +145% (8 values) in HfO2 and its alloys and −11 to +27% (6 values) in ZrO2 and its alloys."], "members": [{"member": "-2%", "note": "In every method the monoclinic cell lies 35 to 40% of the way from the pure phase to the tetragonal phase, so its permittivity can be far from an undistorted one's.", "r²SCAN+rVV10": 20.2, "r²SCAN": 20.4, "PBEsol": 20.9, "LDA": 20.4}, {"member": "-1%", "note": "In every method the monoclinic cell lies 29 to 34% of the way from the pure phase to the tetragonal phase, so its permittivity can be far from an undistorted one's.", "r²SCAN+rVV10": 20.8, "r²SCAN": 21.1, "PBEsol": 21.5, "LDA": 20.6}, {"member": "0%", "note": "In every method the monoclinic cell lies 27 to 32% of the way from the pure phase to the tetragonal phase, so its permittivity can be far from an undistorted one's.", "r²SCAN+rVV10": 21.6, "r²SCAN": 22.0, "PBEsol": 22.1, "LDA": 21.0}], "agreement": {"margin": 0.2, "all methods": {"on_each_member's_sign": {"agree": 3, "disagree": 0}, "on_each_pair's_order": {"agree": 2, "disagree": 0, "too_close_to_tell": 1}}, "r²SCAN against r²SCAN+rVV10": {"on_each_member's_sign": {"agree": 3, "disagree": 0}, "on_each_pair's_order": {"agree": 3, "disagree": 0}, "mean_difference": 0.3, "mean_absolute_difference_as_percent_of_the_mean_size": 1.4, "mean_absolute_difference_in_changes_between_members_as_percent_of_their_mean_size": 14.3}, "PBEsol against r²SCAN+rVV10": {"on_each_member's_sign": {"agree": 3, "disagree": 0}, "on_each_pair's_order": {"agree": 3, "disagree": 0}, "mean_difference": 0.633, "mean_absolute_difference_as_percent_of_the_mean_size": 3.0, "mean_absolute_difference_in_changes_between_members_as_percent_of_their_mean_size": 14.3}, "LDA against r²SCAN+rVV10": {"on_each_member's_sign": {"agree": 3, "disagree": 0}, "on_each_pair's_order": {"agree": 2, "disagree": 0, "too_close_to_tell": 1}, "mean_difference": -0.2, "mean_absolute_difference_as_percent_of_the_mean_size": 1.6, "mean_absolute_difference_in_changes_between_members_as_percent_of_their_mean_size": 57.1}}}, {"quantity": "the monoclinic phase's static permittivity normal to the film, with its long axis (when stress-free) at about 55° to the film's normal, its twofold axis at about 55° to the film's normal and the normal within its obtuse angle", "methods_and_checks": ["DFT, for one domain at 0 K, from structures that the learned potential PET-MAD proposed. Each functional has its own relaxations. Against measurements, the static permittivity of stress-free cells in r²SCAN+rVV10 had errors of −31 to +145% (8 values) in HfO2 and its alloys and −11 to +27% (6 values) in ZrO2 and its alloys."], "members": [{"member": "1%", "r²SCAN+rVV10": 20.9, "r²SCAN": 21.3, "PBEsol": 21.7, "LDA": 20.5}, {"member": "2%", "r²SCAN+rVV10": 20.5, "r²SCAN": 20.9, "PBEsol": 21.3, "LDA": 20.2}, {"member": "3%", "r²SCAN+rVV10": 20.2, "r²SCAN": 20.5, "PBEsol": 21.1, "LDA": 20.0}], "agreement": {"margin": 0.2, "all methods": {"on_each_member's_sign": {"agree": 3, "disagree": 0}, "on_each_pair's_order": {"agree": 2, "disagree": 0, "too_close_to_tell": 1}}, "r²SCAN against r²SCAN+rVV10": {"on_each_member's_sign": {"agree": 3, "disagree": 0}, "on_each_pair's_order": {"agree": 3, "disagree": 0}, "mean_difference": 0.367, "mean_absolute_difference_as_percent_of_the_mean_size": 1.8, "mean_absolute_difference_in_changes_between_members_as_percent_of_their_mean_size": 14.3}, "PBEsol against r²SCAN+rVV10": {"on_each_member's_sign": {"agree": 3, "disagree": 0}, "on_each_pair's_order": {"agree": 2, "disagree": 0, "too_close_to_tell": 1}, "mean_difference": 0.833, "mean_absolute_difference_as_percent_of_the_mean_size": 4.1, "mean_absolute_difference_in_changes_between_members_as_percent_of_their_mean_size": 14.3}, "LDA against r²SCAN+rVV10": {"on_each_member's_sign": {"agree": 3, "disagree": 0}, "on_each_pair's_order": {"agree": 2, "disagree": 0, "too_close_to_tell": 1}, "mean_difference": -0.3, "mean_absolute_difference_as_percent_of_the_mean_size": 1.5, "mean_absolute_difference_in_changes_between_members_as_percent_of_their_mean_size": 28.6}}}]}